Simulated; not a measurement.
{"formula": "NiSnTeO6", "space_group": "P-31c", "property": "lattice thermal conductivity", "of": {"temperature_K": 600}, "method": {"name": "the phonons' Boltzmann equation with three-phonon, four-phonon and isotope scattering but none by spins, and wave-like tunnelling between branches, on forces from r²SCAN+U", "program": "The DFT code, phono3py 4.13 and FourPhonon 1.3, with our own scripts for the force constants", "known_error": "In our test of r²SCAN near 300 K on 44 crystals that are bonded in three dimensions, it lay typically 13% above single crystals' measured values and 50% above polycrystals', and one in ten was off by a factor of 2. None of those was a metal or a magnet, or held hydrogen."}, "notes": ["The conductivity is a mean over directions, for the perfect lattice as it is at 0 K, whether or not that survives to this temperature.", "The force constants were fitted to the forces in 78 randomly displaced supercells, with Born charges found by perturbation theory with PBEsol+U, on the crystal as relaxed in that, with a U of 6.2 eV on Ni.", "The forces are those of the antiferromagnetic state that was calculated, at 0 K. Heat that the spins carry is left out, and so is their scattering of phonons. That scattering would lower the lattice's part, above all where the spins are disordered. In our test at 300 K, MnF₂, MnO and MnTe, and NiO and Fe₂O₃ with a U, came out at 0.7 to 1.4 times their measured conductivities, but Cr₂O₃ at 3.4 times.", "The strongest bonds set the cubic forces' share, which says little of a loosely held atom.", "The carriers' medians are weighted by the heat that each mode carries, and that of the free path needn't be the product of the other two. These medians follow whichever modes still carry the heat, so more scattering can raise them.", "Branches are counted from the lowest at each wavevector.", "The phonons' mesh has 405 wavevectors, and a listed mode's share of the heat is that of all its equivalent wavevectors together. The modes nearest Γ also stand for the longer waves that the mesh misses, so their shares, and those of the lowest frequencies, depend on the mesh.", "Tunnelling between branches is in the conductivity, and is left out of the shares of the heat and of the medians.", "The crystal is taken as perfectly ordered, and any mixing of its elements on one kind of site, as in a solid solution, would usually lower the conductivity, and greatly if their masses differ widely.", "The heat capacity and the diffusivity too are the vibrations' alone.", "Wavevectors q are in the reciprocal axes of the conventional cell.", "The values leave out spin–orbit coupling.", "The remaining notes are on the crystal's structure and ground state.", "In our tests on oxides of divalent Mn or Ni, the gap in r²SCAN with a U was mostly too narrow, by up to 1.8 eV.", "r²SCAN+U can choose the wrong magnetic order, or give one to a crystal that really has none."], "values": {"conductivity_W_per_m_K": 11, "conductivity_by_axis_W_per_m_K": {"a": 11, "b": 11, "c": 11}, "isotopically_pure_conductivity_W_per_m_K": 11, "conductivity_in_100_nm_grains_W_per_m_K": 6.9, "conductivity_by_axis_within_one_100_nm_grain_W_per_m_K": {"a": 6.7, "b": 6.7, "c": 7.3}, "frequency_below_which_heat_is_carried_in_100_nm_grains_cm-1": {"50%": 102, "90%": 236}, "percent_of_heat_by_the_lowest_three_branches_in_100_nm_grains": 62, "lattice_thermal_diffusivity_mm2_per_s": 3.2, "isochoric_heat_capacity_MJ_per_m3_K": 3.44, "heat_carriers": {"median_free_path_nm": 54, "median_speed_km_per_s": 3.7, "median_lifetime_ps": 11, "percent_of_heat_capacity_that_carries_half_the_heat": 0.76}, "frequency_below_which_heat_is_carried_cm-1": {"50%": 80, "90%": 193}, "percent_of_heat_by_frequency_cm-1": {"0 to 50": 23, "50 to 100": 40, "100 to 150": 21, "150 to 200": 6, "200 to 250": 4, "250 to 300": 2, "over 300": 4}, "percent_of_heat_by_branch": {"1": 29, "2": 19, "3": 26, "4": 5, "5": 4, "6": 2, "7 to 54": 14}, "modes_that_carry_the_most_heat": [{"branch": 3, "at": "q = (1/9, 0, 0)", "equivalent_wavevectors": 6, "frequency_cm-1": 60, "speed_km_per_s": 6.9, "lifetime_ps": 29, "percent_of_heat": 7.5}, {"branch": 1, "at": "q = (1/9, 0, 1/5)", "equivalent_wavevectors": 12, "frequency_cm-1": 39, "speed_km_per_s": 3.4, "lifetime_ps": 60, "percent_of_heat": 6.5}, {"branch": 3, "at": "q = (1/9, 0, 1/5)", "equivalent_wavevectors": 12, "frequency_cm-1": 80, "speed_km_per_s": 6.8, "lifetime_ps": 11, "percent_of_heat": 4.8}, {"branch": 3, "at": "q = (0, 0, 1/5)", "equivalent_wavevectors": 2, "frequency_cm-1": 47, "speed_km_per_s": 6.2, "lifetime_ps": 67, "percent_of_heat": 4.5}, {"branch": 1, "at": "q = (1/9, 0, 0)", "equivalent_wavevectors": 6, "frequency_cm-1": 33, "speed_km_per_s": 3.8, "lifetime_ps": 52, "percent_of_heat": 4.3}, {"branch": 2, "at": "q = (1/9, 0, 1/5)", "equivalent_wavevectors": 12, "frequency_cm-1": 46, "speed_km_per_s": 4.0, "lifetime_ps": 22, "percent_of_heat": 3.4}, {"branch": 1, "at": "q = (1/9, 0, 2/5)", "equivalent_wavevectors": 12, "frequency_cm-1": 61, "speed_km_per_s": 3.7, "lifetime_ps": 26, "percent_of_heat": 2.5}, {"branch": 2, "at": "q = (1/9, 0, 0)", "equivalent_wavevectors": 6, "frequency_cm-1": 37, "speed_km_per_s": 4.3, "lifetime_ps": 24, "percent_of_heat": 2.5}], "heat_capacity_weighted_anharmonic_linewidth_percent_of_frequency": 1.8, "cubic_forces_at_classical_thermal_displacements_percent_of_harmonic": 18, "four_phonon_percent_of_heat_carrying_phonons_scattering": 5, "tunnelling_percent_of_conductivity": 5}, "structure": {"cell": {"a": 5.073, "c": 8.894}, "sites": [["Ni", "2c", "1/3", "2/3", 0.25], ["Sn", "2b", 0, 0, 0], ["Te", "2d", "2/3", "1/3", 0.25], ["O", "12i", 0.0173, 0.3512, 0.6296]], "relaxed_in": "r²SCAN+U (U = 2.4 eV on Ni)", "starting_structure": "a calculated one from the Alexandria database"}, "ground_state": {"method": "r²SCAN+U", "program": "dft", "energy_above_hull_meV_per_atom": 40, "magnetic_order": "antiferromagnetic"}, "notes_on_the_results": {"notes": ["The conductivity would be 5% higher without four-phonon scattering, and unchanged in the relaxation-time approximation.", "Our own correction for the longest sound waves, which phono3py's mesh samples poorly, gives 15% of the conductivity.", "The grains' walls are taken to scatter every phonon. The conductivity in grains includes 0.53 W/(m K) of tunnelling, which was calculated again with the walls' scattering added to the modes' widths. The values by axis within one grain include tunnelling.", "Tunnelling isn't calculated again for the mean values without four-phonon scattering and with one isotope of each element, but is held at 0.52 W/(m K).", "By the fitted force constants, the lowest optical mode at Γ is 141 cm⁻¹, moving the atoms mostly perpendicular to c, with 46% of its kinetic energy on Te, 29% on Ni and 25% on O; and the lowest mode of the waves that double the cell, at A, is 80 cm⁻¹, moving the atoms mostly perpendicular to c, with 32% of its kinetic energy on Te, 29% on Sn, 23% on O and 16% on Ni. A mode can be low because its atoms are heavy, so these shares needn't show which atom is held most loosely.", "A separate calculation of its harmonic spectrum, by frozen waves, found no imaginary mode at its own wavevectors.", "The remaining notes are on the crystal's structure and ground state.", "The crystal lies 40 meV per atom above another structure of this formula, one built by analogy with a form of NiPtTeO₆, in space group P4_2nm."]}, "run_times": {"this_property": ["Drawing of randomly displaced supercells: 2 s on 4 vCPUs (AMD EPYC).", "r²SCAN+U single point, 82 runs (spin-polarised): from 12 s (54 atoms, 2×2×2 k-mesh) to 1.7 min (90 atoms, 18 k-points) on 16 vCPUs (AMD EPYC), summing to 49 min.", "PBEsol+U single point, 2 runs (18 atoms, spin-polarised): 12 s (48 k-points) and 39 s (320 k-points) on 4 vCPUs (AMD EPYC).", "PBEsol+U single point (18 atoms, 384 k-points, spin-polarised): 15 s on 16 vCPUs (AMD EPYC).", "PBEsol+U relaxation (18 atoms, 48 k-points, spin-polarised, 5 steps): 21 s on 4 vCPUs (AMD EPYC).", "PBEsol+U relaxation (18 atoms, 144 k-points, spin-polarised, 2 steps): 13 s on 16 vCPUs (AMD EPYC).", "PBEsol+U single point with band energies, 2 runs (18 atoms, 320 k-points, spin-polarised): 13 s (bands at 15 k-points) and 24 s (bands at 72 k-points) on 16 vCPUs (AMD EPYC).", "PBEsol+U DFPT permittivity and Born charges with their ground state (18 atoms, 144 k-points, further k-points of its own for the field's response, spin-polarised): 1.7 min on 16 vCPUs (AMD EPYC).", "phono3py and FourPhonon, phonon Boltzmann transport with three-phonon scattering and randomly sampled four-phonon processes, after a fit of force constants to given forces (18 atoms, 405 three-phonon q-points): 3.6 min on 16 vCPUs (Intel Xeon).", "Together these used 15 vCPU-hours."]}}